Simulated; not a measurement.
{"formula": "Ag2CuAlS4", "space_group": "I-4", "property": "magnetic ground state among collinear orders", "method": {"name": "r²SCAN", "program": "dft", "known_error": "On metals with no moment on V to Ni or in an f shell in our tests, it told rightly whether a magnet has a net moment or is an antiferromagnet in 4 of 7, gave moments to 7 of 18 that have no magnetic order, and made weak magnets' moments several times too large. Its competing phases and elements may have used any of our builds. Put on one zero, their energies agreed within 0.13 meV per atom in nine of ten, but about one magnetic run in fifty ended in another state."}, "notes": ["The moments are spins alone, and a site's is that within a sphere whose radius is about 0.4 of its atom's shortest bond.", "A label such as Ag1 counts that element's sites, in the structure's order.", "The polarisation is averaged over about 0.1 eV."], "caution": "Some of these results are doubtful; see the notes after them.", "structure": {"cell": {"a": 5.572, "c": 10.589}, "sites": [["Ag", "2a", 0, 0, 0], ["Ag", "2c", 0, 0.5, 0.25], ["Cu", "2b", 0, 0, 0.5], ["Al", "2d", 0, 0.5, 0.75], ["S", "8g", 0.2136, 0.25, 0.6254]], "relaxed_in": "r²SCAN", "starting_structure": "a calculated one from the Alexandria database"}, "values": {"magnetic_order": "ferromagnetic", "kind_of_order_is_decided_in_this_method": false, "net_moment_μB_per_formula_unit": 0.48, "magnetisation_T": 0.034, "site_moments_μB": {"Ag1": 0.04, "Ag2": 0.04, "Cu": 0.11, "S": 0.05}, "spin_polarisation_at_fermi_level_percent": 16, "list_of_orders": [{"order": "parallel spins", "energy_meV_per_magnetic_atom": 0}, {"order": "no moments", "energy_meV_per_magnetic_atom": 2.3}]}, "ground_state": {"method": "r²SCAN", "program": "dft", "energy_above_hull_meV_per_atom": 86}, "notes_on_the_results": {"notes": ["By their coarse meshes of k-points, the list's energies can be several meV off.", "The magnetic order is undecided, since the lowest states are too close to rank with confidence. One of them has no moments, and the values are for another. DFT often gives a metal weak moments that the real one lacks, so this one's may not be real.", "This is the lowest state found from five collinear starts. The list's distances and energies, per Cu, are from rougher runs with fewer k-points, on the structure relaxed from parallel spins. With the full k-points, and relaxed only where that promised a gain, the best other state lies 1.2 meV per Cu higher."]}}